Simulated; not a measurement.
{"formula": "Mn5Al8", "space_group": "R3m", "property": "electric field gradients and quadrupole couplings", "method": {"name": "r²SCAN", "program": "dft", "known_error": "In our tests on 74 crystals, none a known magnet or with a U, 83 quadrupole couplings lay typically 10% from the measured ones, but small ones can be far off, and in four salts with nearly degenerate d orbitals Fe's Mössbauer splittings were mostly 1.6 to 3 times too large."}, "notes": ["The gradients are for atoms at rest. Vzz is the tensor's principal value of largest size. A coupling is the size of eQVzz/h, for the isotope's tabulated quadrupole moment Q (Stone, IAEA, INDC(NDS)-0833, 2021). A site's number counts its element's sites in the structure's order.", "The remaining notes are on the crystal's structure and ground state.", "A real form can lie above another if it is made at high pressure or temperature. DFT can also misrank two forms, as r²SCAN puts rutile above anatase, and hcp Co above bcc.", "r²SCAN can give a metal moments that are too large, or that the real one lacks, and can choose the wrong order.", "r²SCAN's large moments on Mn made several metals' volumes over 5% too large in our tests."], "caution": "The crystal's structure or ground state is in some doubt; see the notes after the results.", "structure": {"cell": {"a": 12.851, "c": 7.891}, "sites": [["Mn", "3a", 0, 0, 0], ["Mn", "9b", 0.0784, 0.9216, 0.77], ["Mn", "9b", 0.1162, 0.8838, 0.1019], ["Mn", "9b", 0.2153, 0.7847, 0.6256], ["Al", "3a", 0, 0, 0.536], ["Al", "9b", 0.1175, 0.8825, 0.4488], ["Al", "9b", 0.2152, 0.7848, 0.2704], ["Al", "9b", 0.2613, 0.7387, 0.9252], ["Al", "18c", 0.0009, 0.3766, 0.5301]], "relaxed_in": "r²SCAN", "starting_structure": "a calculated one from the Materials Project"}, "values": {"sites": {"Mn1": {"Vzz_1e21_V_per_m2": 2.26, "asymmetry": 0.63, "isotope": "55Mn", "quadrupole_coupling_size_MHz": 18.0, "highest_NQR_line_MHz": 5.07}, "Mn2": {"Vzz_1e21_V_per_m2": 2.49, "asymmetry": 0.73, "isotope": "55Mn", "quadrupole_coupling_size_MHz": 19.9, "highest_NQR_line_MHz": 5.51}, "Mn3": {"Vzz_1e21_V_per_m2": -2.65, "asymmetry": 0.46, "isotope": "55Mn", "quadrupole_coupling_size_MHz": 21.2, "highest_NQR_line_MHz": 6.11}, "Mn4": {"Vzz_1e21_V_per_m2": 2.11, "asymmetry": 0.37, "isotope": "55Mn", "quadrupole_coupling_size_MHz": 16.9, "highest_NQR_line_MHz": 4.93}, "Al1": {"Vzz_1e21_V_per_m2": -1.5, "asymmetry": 0.33, "Vzz_axis": "at 40° to its shortest bond (to Mn)", "isotope": "27Al", "quadrupole_coupling_size_MHz": 5.33, "highest_NQR_line_MHz": 1.57}, "Al2": {"Vzz_1e21_V_per_m2": 2.87, "asymmetry": 0.32, "Vzz_axis": "at right angles to c", "isotope": "27Al", "quadrupole_coupling_size_MHz": 10.2, "highest_NQR_line_MHz": 2.99}, "Al3": {"Vzz_1e21_V_per_m2": -3.16, "asymmetry": 0.38, "Vzz_axis": "towards a neighbouring Mn", "isotope": "27Al", "quadrupole_coupling_size_MHz": 11.2, "highest_NQR_line_MHz": 3.27}, "Al4": {"Vzz_1e21_V_per_m2": 1.75, "asymmetry": 0.22, "Vzz_axis": "at 72° to its shortest bond (to Mn)", "isotope": "27Al", "quadrupole_coupling_size_MHz": 6.21, "highest_NQR_line_MHz": 1.85}, "Al5": {"Vzz_1e21_V_per_m2": -3.37, "asymmetry": 0.39, "isotope": "27Al", "quadrupole_coupling_size_MHz": 11.9, "highest_NQR_line_MHz": 3.48}}}, "ground_state": {"method": "r²SCAN", "program": "dft", "energy_above_hull_meV_per_atom": 107, "magnetic_order": "ferrimagnetic"}, "notes_on_the_results": {"notes": ["By Löwdin's projections, Al2's p orbital along the axis of Vzz holds 0.63 electrons, and the two across it 0.81 each on average; Al3's p orbital along the axis of Vzz holds 0.92 electrons, and the two across it 0.70 each on average; Al5's p orbital along the axis of Vzz holds 0.92 electrons, and the two across it 0.70 each on average. These counts move charge from anions to cations, so they compare only between sites with like neighbours, and to about 0.03 electron. They can explain a change of tens of percent in a gradient, but no smaller one.", "At Mn1, Mn2, Mn3 and Mn4, a coarser mesh of k-points may change the gradient by up to a quarter, or by 0.04 × 10²¹ V/m² where it is small.", "The gradients are those of the magnetic state, whose order, uneven filling of the orbitals or slight distortion can give a site a gradient or an asymmetry that the structure's symmetry forbids. Where it makes a site's atoms differ, the largest is given. Vzz runs from +2.49 to +2.87 at Al2, from −3.16 to −2.82 at Al3, from +1.41 to +1.75 at Al4, from −3.37 to −3.18 at Al5, from +1.72 to +2.49 at Mn2, from −2.65 to +2.16 at Mn3 and from +0.96 to +2.11 at Mn4. An NQR line leaves out the hyperfine field of that order, which would split it.", "The remaining notes are on the crystal's structure and ground state.", "Another structure of this formula, one built by analogy with a form of Fe₅Al₈, in space group I-43m, lies 95 meV per atom below the crystal.", "A non-collinear magnetic order, of which none was calculated, is likely to be lower.", "In its magnetic order, a distortion strains the crystal by up to 0.8% and shifts atoms by up to 0.05 Å, which is averaged out in the structure that is given."]}, "run_times": {"this_property": ["r²SCAN single point with electric field gradients, 2 runs (26 atoms, spin-polarised): 88 s (168 k-points) and 3.0 min (256 k-points) on 16 vCPUs.", "r²SCAN single point (26 atoms, 256 k-points, spin-polarised): 3.0 min on 16 vCPUs (AMD EPYC).", "Together these used 2.0 vCPU-hours."]}}